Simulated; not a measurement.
{"step": "SiClI3* → SiI3* + Cl*", "face": "C49-TiSi₂(021)", "about": "Part of a network of reactions for the thermal atomic layer deposition of TiSi2 on itself. The slab was cut from the crystal at rev-vdW-DF2's lattice (a = 3.537, b = 13.585, c = 3.572 Å), and is 8.6 Å thick, with its lowest 56% of atoms held and Si outermost. In rev-vdW-DF2 it had the lowest surface energy, by only 0.1%, of 34 endings of 9 low-index faces that aren't polar, each in its smallest cell, at chemical potentials midway between those of the film's equilibria with its two neighbouring solids. In rev-vdW-DF2's tests of this slab with Cl, CO and an adatom, a finer k-mesh than the energies' moved an energy of adsorption by up to 0.010 eV (0.7%), a wider cell (where the site was the same) by 0.01 eV (0.8%), and more held layers by 0.04 eV (3.3%), where the percentages are of those energies' mean size. By rev-vdW-DF2's static energies this ending would take up more Si even at the film's Si-poor limit, so a lone fragment here binds to a face that would probably be partly covered. The solid TiSi2 of a cycle's reactions is the usual form, against which this one's static energy is -0.015 eV an atom in rev-vdW-DF2. The film is taken to be this form of the crystal, though it may grow in another, or be amorphous.", "method": "Plane-wave PAW DFT in our DFT code. rev-vdW-DF2 made the structures and vibrations, from starts that learned potentials proposed, and r²SCAN+rVV10, optB88-vdW and RPBE are single points on those structures. optB88-vdW is close kin to rev-vdW-DF2, so their agreement shows little, and RPBE has no dispersion, so it binds large fragments too weakly. A star marks what is adsorbed. Each fragment is alone in its cell on a clean face, where a film that grows is crowded and rough. Energies are electronic, with no zero-point energy unless they say so. The slab is Ti30Si60, with its lowest 50 atoms held, in a cell of 1.36 nm² by 27.5 Å, with a dipole correction. Its k-mesh is 2×2 shifted for structures and 3×3 for energies, which are extrapolated from a Gaussian smearing of 0.2 eV. Each energy had a search for lower electronic states. rev-vdW-DF2's also tested for a magnet, and the other methods have spin only where it found one. Wavenumbers are with the slab held still, so by the reduced mass the stretch of a bond to one of its atoms is too low, by up to about half where that atom is much the lighter. Reactants and products are each at their lowest found, and apart, from runs that aren't among those timed here. For a metal complex that any cycle doses, a whole silane, H2, O2, O3 and N2O, that is only among the forms in which it lands from the gas. Free molecules and solids were relaxed in rev-vdW-DF2 too, in cells and meshes of their own, and each method has one cutoff for them and the slab. Atoms count as bonded within 1.22 times the sum of their covalent radii plus 0.1 Å, and hollows of different stacking aren't told apart.", "search": "The learned potential PET-MAD began 36 scans and 80 guesses with the bonds half made, and refined the lowest. Another learned potential climbed from 32 copies of the lowest tops. DFT tried 3 of the lowest paths, and a lower one may exist. Moves between sites and conformers are taken to be faster than the step. One calculator jumped between all these structures, which is the likely cause of any warning on its trajectory's energy.", "known_errors": ["Against 15 barriers of small molecules on Ru, Rh, Ir and NiAl, derived from measurements (three are those of functionals that match molecular beams, one of them RPBE), the mean absolute error was 0.41 eV (46% of the mean size) in rev-vdW-DF2, 0.50 (55%) in r²SCAN+rVV10, 0.35 (39%) in optB88-vdW and 0.16 (18%) in RPBE. On average rev-vdW-DF2 put the 7 from the gas 0.56 eV (77%) too low, the 5 splittings on the surface 0.29 eV (31%) too low and the 3 recombinations 0.28 eV (22%) too high. In rev-vdW-DF2, 29 differences between them of over 0.2 eV (0.87 on average) were 58% off, and 86% had the right sign. So rev-vdW-DF2 missed our pass mark (0.2 eV and 25%, with differences under 50% off and 85% right in sign). RPBE met it. Trends between faces are barely tested. No measured case had a halogen, a precursor or a large ligand, or was on Mo or a silicide.", "A random 162 steps were searched again on PET-MAD alone, about three times as hard and from another seed. In rev-vdW-DF2 its top was over 0.1 eV lower (about 14% of a typical barrier) in 24, and that much higher in 11. Only 10 of the lower ones were converged saddles that lead to the products, and those were at most 0.5 eV lower.", "As a test of the program alone, VASP made r²SCAN+rVV10 single points on the same structures for 1099 steps of smaller fragments without spin. Its barriers differed from our DFT code's by a mean 0.004 eV (0.6% of their mean size), and by at most 0.03."], "outcome": "On the lowest proposed path DFT couldn't converge this step's saddle, so the barrier is only an estimate, which may be too high or too low. The top is no stationary point: DFT relaxed it with its reacting coordinates held where PET-MAD's path was highest, and with springs on any other bond within the adsorbate that was about to part. Its distances from the slab were held too, as a first relaxation slid away from that point or was otherwise unsound. ", "in_rev-vdW-DF2": {"apart": {"SiClI3*": "no bond to the slab", "Cl*": "Cl to 1 Si and 1 Ti", "SiI3*": "I to 1 Si and 1 Ti; Si to 1 Si and 1 Ti; I to 1 Si and 2 Ti"}, "at_the_top": {"bonds_to_the_slab_Å": "none, and the nearest contact is 3.27 Å", "own_bonds_Å": {"Cl1–Si2": 2.07, "Si2–I3": 2.49, "Si2–I4": 2.48, "Si2–I5": 2.45}, "bader_charge_e": -0.04, "bader_charges_e": {"Cl1": -0.72, "Si2": 1.79, "I3": -0.38, "I4": -0.33, "I5": -0.41}, "work_function_eV": {"clean": 4.95, "with_it": 4.92}, "largest_move_of_a_slab_atom_Å": 0.07, "wavenumbers_cm-1": "2i 15 18 28 31 40 63 69 101 114 120 179 362 380 511", "structure_Å": "Cl1 0.00 0.00 5.54; Si2 -0.20 0.30 3.50; I3 1.35 2.18 3.01; I4 0.46 -1.83 2.42; I5 -2.50 0.91 2.95"}}, "notes": ["SiClI3* is taken as it lands from the gas, with no full bond from its Si to the slab. A form with one may be much lower, and may be the one in which it lands on another face.", "Past the top further bonds part, to give SiI2* + Cl* + I*, so the path doesn't end at the equation's products, and any backward rate follows only from detailed balance.", "In RPBE the reactant lies above the free molecule at this structure, so that method's rates here mean little."], "notes_on_the_results": {"doubts": ["SiI3* moves an atom of the slab by 1.19 Å, so it doesn't simply lie on the face as that was cut."]}, "run_times": ["a search for a fragment's poses with the learned potential PET-MAD (95 atoms): 529 s on 16 vCPUs (Intel Xeon).", "a search for a step's saddles with the learned potential PET-MAD (95 atoms): 3,322 s on 16 vCPUs (Intel Xeon).", "rev-vdW-DF2 search for a saddle and its ends in our DFT code, with the learned potential PET-MAD choosing the steps (95 atoms): 1,831 s on 16 vCPUs (AMD EPYC).", "rev-vdW-DF2 relaxation of a slab in our DFT code (90 atoms): 52 s on 16 vCPUs (Intel Xeon).", "rev-vdW-DF2 single point on a slab in our DFT code, with a search for lower electronic states, 3 runs (90 to 95 atoms): 22 to 391 s each on 16 vCPUs (AMD EPYC).", "r²SCAN+rVV10 single point on a slab in our DFT code, with a search for lower electronic states, 2 runs (90 to 95 atoms): 124 to 220 s each on 16 vCPUs (AMD EPYC, Intel Xeon).", "optB88-vdW single point on a slab in our DFT code, with a search for lower electronic states, 2 runs (90 to 95 atoms): 68 to 75 s each on 16 vCPUs (AMD EPYC, Intel Xeon).", "RPBE single point on a slab in our DFT code, with a search for lower electronic states, 2 runs (90 to 95 atoms): 38 to 93 s each on 16 vCPUs (AMD EPYC, Intel Xeon).", "searches for saddles and their ends with a learned potential, and not DFT (95 atoms): 19 s on one shared H100.", "rev-vdW-DF2 relaxation of a held top in our DFT code, with the learned potential PET-MAD choosing the steps (95 atoms): 54 s on 16 vCPUs (AMD EPYC).", "rev-vdW-DF2 force constants of an adsorbate by finite differences in our DFT code (95 atoms): 619 s on 16 vCPUs (AMD EPYC)."]}